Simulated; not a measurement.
{"property": "binding of a point defect to a dislocation", "host": "SiC", "host_structure": "zinc-blende", "dislocation": "90° Shockley partial", "burgers_vector": "1/6⟨112⟩, 1.78 Å long", "line": "⟨110⟩", "glide_plane": "{111}", "core": "Si core", "form": "glide set, with the double-period reconstruction", "defect": "Sc in place of Si", "series": ["Substitutes for Si, and its vacancy, at the 90° Shockley partial (Si core; double period) in 3C-SiC, by defect", "Sc in place of Si at the dislocations of 3C-SiC, by dislocation"], "definition": "The defect's energy in the perfect crystal less that at its best place found at the core, each over the same cell without it, so that a positive value means attraction. The defect is defined by the atoms added and removed, and may take any shape. The main value has the Fermi level at the middle of each method's own gap, and on each side the charge that HSE06 makes stable there, among those found. The cores' own bands keep their filling.", "cell": "A periodic cell of 576 atoms, 12.3 Å long along the line, has two straight dislocations of opposite sign, joined by a ribbon of intrinsic stacking fault. Each lies 15 Å from the nearest other, and the cell was strained to cancel its mean stress, except along the line. The two cores are chemically unlike. One dislocation takes the defect.", "method": "Plane-wave PAW DFT in our DFT code, at 0 K, with no vibrations or spin–orbit coupling. Every run has a cutoff of 330 eV (the middle of its fade, and below the program's default for many elements) and Gaussian smearing of 0.01 eV. r²SCAN relaxed the structures, at its own lattice. The values in HSE06 and a dielectric-dependent r²SCAN hybrid (15.3% exact exchange, which is 1/ε∞ in r²SCAN) are single points on those. Each supercell's energy follows our DFT code's search for lower electronic states, magnetic ones included. The reference is a perfect supercell of 576 atoms with the same length along the line. Forces are under 0.02 eV/Å, at the k-point (¼, ¼, ¼). Charged cells have Kumagai and Oba's correction, with r²SCAN's static permittivity (a mean of 9.8), and the two cells are aligned by the potential at the atoms farthest from the cores. A charge counts only where our own test finds its carriers bound to the defect, and not spread through the cell or along a core. A carrier that only a hybrid's own relaxation would trap is missed.", "search": "At the core the learned potential PET-MAD made 64 relaxations, from unlike sites and from random leaps. At each charge of the main search another learned potential relaxed 44 starts. DFT relaxed 29 structures: the lowest of those and some sites picked for their strain or bonding, and at other charges its own lowest and some with a bond opened. The perfect crystal was searched likewise, with 3 in DFT.", "known_errors": "This kind of calculation missed its small check against measurements. In Si, r²SCAN binds neutral O 44% and neutral B 90% more strongly than measured, and neutral Au 53% more weakly, though measurements average over sites. A weaker check of sites, mostly against images of nitride alloys, passed with 9 of 10: in eight cases in GaN, AlN and diamond (four from one experiment) r²SCAN puts the solute on the observed side of the core, as its size alone would, and in GaN it picks the dislocation that gathers more Al, but not the one that gathers more Mg. Binding energies in other hosts, and the charge levels, are unchecked. In 15 repeats, a cell with 1.8 times the atoms changed r²SCAN's binding by 0.025 eV (3%) on average, and by up to 0.08 eV (20%) for a charged dopant in GaAs. In 5, a longer line changed it by 0.016 eV (1%) on average. In 29 random cases, two searches from different seeds, one twice as wide and neither with exchanges of atoms, gave main values within 0.05 eV in 25. For a vacancy and an interstitial in SiC they differed by 0.6 and 0.7 eV (19 and 66%). In 6 cases the energy at some charge differed by over 0.1 eV, so the other charges and the levels are less sure. On 67 bindings in 14 semiconductors, r²SCAN in VASP differed by 0.024 eV (2%) on average, and at most by 0.18 eV (43%), for Cu in InP. That leaves out five in which VASP ended in another spin state, and those in which it gave no value. In 58 tests of r²SCAN, PBEsol and RPBE on small cells, these settings gave forces within 0.5% of those at 600 eV with the default cores.", "charge": {"at_the_core": 1, "in_the_perfect_crystal": -1}, "binding_energy_eV": {"r²SCAN": 2.34, "HSE06": 2.52, "dielectric-dependent r²SCAN hybrid": 2.41}, "agreement": "All find attraction. They span 0.18 eV, or 7% of their mean size.", "by_charge": {"+3": {"r²SCAN at the core": "4 C at 2.11–2.55 Å, 0.0 μB, but not stable while the clean core is neutral, so the core itself may hold these carriers", "r²SCAN in the perfect crystal": "not calculated"}, "+2": {"r²SCAN at the core": "4 C at 2.11–2.56 Å, 1.0 μB, but not stable while the clean core is neutral, so the core itself may hold these carriers", "r²SCAN in the perfect crystal": "not calculated"}, "+1": {"r²SCAN at the core": "4 C at 2.11–2.57 Å, 0.0 μB", "r²SCAN in the perfect crystal": "leaves holes in a band"}, "0": {"r²SCAN at the core": "4 C + 1 Si at 2.15–2.64 Å, 1.0 μB", "r²SCAN in the perfect crystal": "4 C at 2.10–2.16 Å, 1.0 μB", "binding_eV": {"r²SCAN": 2.65, "HSE06": 2.7}}, "−1": {"r²SCAN at the core": "4 C at 2.13–2.18 Å, 0.0 μB", "r²SCAN in the perfect crystal": "4 C at 2.10–2.11 Å, 0.0 μB", "binding_eV": {"r²SCAN": 1.46, "HSE06": 1.48}}}, "charge_levels": {"about": "Transitions between the charges that count, in eV above the perfect crystal's valence edge, so with no shallow, hydrogen-like ones. HSE06 has only the charges that r²SCAN makes stable, or nearly so, in or near its gap, at the core or in the crystal. The core's are given only within the window in which the clean core stays neutral, as judged by the clean array's bands and by opening a bond to trap two carriers.", "r²SCAN": {"crystal's_gap": 1.72, "in_the_perfect_crystal": {"0/−1": 0.31}, "window": [0.52, 1.72], "at_the_core": {"+1/0": 1.1, "0/−1": 1.51}, "binding_eV_with_the_Fermi_level_at_the_window's_ends": [3.02, 1.46]}, "HSE06": {"crystal's_gap": 2.23, "in_the_perfect_crystal": {"0/−1": 0.57}, "window": [0.64, 2.23], "at_the_core": {"+1/0": 1.48, "0/−1": 1.78}, "binding_eV_with_the_Fermi_level_at_the_window's_ends": [3.47, 1.48]}}, "by_place": {"about": "r²SCAN's binding at each unlike place that it relaxed, with the charge −1 there and in the perfect crystal.", "columns": ["x from the core's middle (Å)", "y", "the clean site's volume (% over the crystal's)", "nearest atoms", "binding (eV)"], "rows": [[-0.4, -1.8, 9.2, "4 C at 2.13–2.18 Å", 1.46], [0.2, 0.4, 10.9, "4 C + 1 Si at 2.14–2.64 Å", 1.35], [-0.3, -1.8, 7.7, "4 C at 2.11–2.22 Å", 1.25], [-2.3, 0.5, 13.0, "4 C at 2.13–2.46 Å", 0.84], [1.7, 0.7, 13.9, "4 C at 2.12–2.46 Å", 0.27], [6.8, -7.0, 0.2, "4 C at 2.10–2.11 Å", 0.01, "between the dislocations"], [-1.2, 3.2, -5.2, "4 C at 2.07–2.09 Å", -0.53]]}, "structures_in_r²SCAN": {"about": "Of the main states. Atoms are given in Å from the guest, with z along the line, and at the core y normal to {111}. The crystal's nearest neighbours are 1.89 Å apart. A Löwdin charge depends on its basis, and suits only a comparison of the two places.", "clean_core": {"period_ang": 6.16, "in_6.16_ang_of_line": {"rings_of_3_4_5_or_7_atoms": {"5": 4, "7": 8}, "atoms_without_their_four_usual_neighbours": {"Si bonded to 3 C and 1 Si": 4}}, "shortest_and_longest_bonds_ang": {"Si–C": [1.84, 2.04], "Si–Si": [2.34, 2.34]}, "least_and_greatest_bond_angle_deg": [94, 134]}, "at_the_core": {"ang_from_the_core's_middle": 0.5, "side": "the extra half-plane's (compressed)", "clean_site's_Voronoi_volume_percent_over_the_crystal's": 10.9, "clean_site's_neighbours": {"C": 3, "Si": 1}, "electron's_potential_energy_at_the_clean_site_over_the_far_atoms'_eV": 0.28, "nearest_atoms": "4 C at 2.11–2.57 Å", "ang_off_its_site": 1.0, "host_atoms_that_moved_over_0.3_bonds": 1, "Lowdin_charge_e": 0.95, "moment_added_to_the_cell_muB": 0.0, "charge_correction_eV": 0.1, "atoms": ["Sc 0.00 0.00 0.00", "C -1.19 -0.57 1.65", "C -0.90 -0.47 -1.92", "C -0.45 2.14 -0.07", "C 2.54 -0.41 0.01", "Si 2.02 0.37 1.68", "Si 2.16 0.35 -1.61", "C 0.36 -2.80 -0.07", "Si -0.22 0.33 2.83", "Si -0.68 -2.36 1.54", "Si -0.63 -2.30 -1.70", "Si 1.25 2.78 -0.04", "Si -2.75 0.18 -1.64", "Si -2.87 0.17 1.49", "Si 2.29 -2.34 -0.03", "Si -1.33 2.73 1.43"]}, "in_the_perfect_crystal": {"nearest_atoms": "4 C at 2.10–2.11 Å", "ang_off_its_site": 0.01, "host_atoms_that_moved_over_0.3_bonds": 0, "Lowdin_charge_e": 1.04, "moment_added_to_the_cell_muB": 0.0, "charge_correction_eV": 0.08, "atoms": ["Sc 0.00 0.00 0.00", "C 1.00 -0.71 1.71", "C 1.00 -0.71 -1.71", "C 0.00 2.11 0.00", "C -1.98 -0.71 0.00", "Si 0.02 -0.02 3.10", "Si 0.02 -0.02 -3.10", "Si -2.70 -0.02 1.54", "Si -0.88 2.55 1.54", "Si -2.70 -0.02 -1.54", "Si -0.88 2.55 -1.54", "Si 1.78 2.55 0.00", "Si -1.81 -2.53 0.00", "Si 2.69 -0.02 1.57", "Si 2.69 -0.02 -1.57", "Si 0.91 -2.53 1.57", "Si 0.91 -2.53 -1.57"]}}, "run_times": ["r²SCAN relaxation of the host alone in the dipole's cell, with a search for lower electronic states, in our DFT code (576 atoms): 19 s on one H100.", "a search of a defect's sites and shapes, with the learned potential PET-MAD, 2 runs (576 atoms): 278 to 283 s each on 16 vCPUs (AMD EPYC, Intel Xeon).", "r²SCAN relaxation of the defect in the dipole's cell, with a search for lower electronic states, in our DFT code, 29 runs (576 atoms): 22 to 47 s each on one H100.", "relaxations with a learned potential, and not DFT, 8 runs (576 atoms): 5 to 21 s each on one shared H100.", "r²SCAN relaxation of the host after the guest has left, in the dipole's cell, with a search for lower electronic states, in our DFT code, 8 runs (576 atoms): 19 to 22 s each on one H100.", "HSE06 single point of the defect in the dipole's cell, with a search for lower electronic states, in our DFT code, 5 runs (576 atoms): 31 to 56 s each on one H100.", "HSE06 single point of the host alone in the dipole's cell, with a search for lower electronic states, in our DFT code (576 atoms): 29 s on one H100.", "r²SCAN relaxation of carriers that the clean core traps, in the dipole's cell, with a search for lower electronic states, in our DFT code, 2 runs (576 atoms): 20 to 21 s each on one H100.", "HSE06 single point of carriers that the clean core traps, in the dipole's cell, with a search for lower electronic states, in our DFT code (576 atoms): 29 s on one H100.", "dielectric-dependent r²SCAN hybrid single point of the defect in the dipole's cell, with a search for lower electronic states, in our DFT code (576 atoms): 61 s on one H100.", "dielectric-dependent r²SCAN hybrid single point of the host alone in the dipole's cell, with a search for lower electronic states, in our DFT code (576 atoms): 43 s on one H100.", "r²SCAN relaxation of the host alone in the perfect supercell, with a search for lower electronic states, in our DFT code (576 atoms): 245 s on 16 vCPUs (AMD EPYC).", "r²SCAN relaxation of the defect in the perfect supercell, with a search for lower electronic states, in our DFT code, 3 runs (576 atoms): 21 to 105 s each on one H100.", "HSE06 single point of the defect in the perfect supercell, with a search for lower electronic states, in our DFT code, 2 runs (576 atoms): 31 to 34 s each on one H100.", "HSE06 single point of the host alone in the perfect supercell, with a search for lower electronic states, in our DFT code (576 atoms): 29 s on one H200.", "dielectric-dependent r²SCAN hybrid single point of the defect in the perfect supercell, with a search for lower electronic states, in our DFT code (576 atoms): 42 s on one H100.", "dielectric-dependent r²SCAN hybrid single point of the host alone in the perfect supercell, with a search for lower electronic states, in our DFT code (576 atoms): 36 s on one H200."]}